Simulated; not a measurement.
{"series": "one dangling bond's passivants (at H154, a dangling bond on N, backed by two Si and one Al) in a stack of Si₃N₄ on the polar faces of Al₀.₂₅Ga₀.₇₅N, by the passivant", "what_changes": "the passivant", "about": "These values are gathered from the members' own records, and the series may have further members that aren't given here. A pair of members is compared in the methods that have both. The methods disagree on it if two put it in opposite orders, each by more than any stated margin, and it's otherwise too close to tell if one is within that margin. Signs are counted likewise. A percentage is null where the mean size is within the margin. Agreement between methods doesn't show that they're right.", "quantities": [{"quantity": "the binding energy against the free atoms or radicals, in eV, with the Fermi level at mid-gap in Al₀.₂₅Ga₀.₇₅N", "methods_and_checks": ["Plane-wave PAW DFT, with waves that fade out about a cutoff of 510 eV and end at 561, the one k-point (¼, ¼, ¼) and 0.01 eV of Gaussian smearing. The meta-GGA r²SCAN and the screened hybrid HSE06 each relaxed all the atoms, at a fixed lattice. The learned potential PET-MAD proposed the forms. Each defect is in its lowest held charge, and a group such as OH is whole unless a note says otherwise. A layer's band edges are calculated apart, in the same functional on a k-mesh, and lined up by the potential at its inner atoms. They are the bulk material's, and lack a thin layer's confinement, though a monolayer's are those of the lone sheet. A crystal's have r²SCAN's shift from spin–orbit coupling, which nothing else has, and a glass's lie in the tails of its bands. Against 10 measured activation energies of H₂'s reaction with dangling bonds and of the H's loss, with zero-point terms, HSE06 was 0.35 eV off on average (16% of their size). That missed our marks, but beat predicting no change between like cases. The others' mean misses were: HISS 0.36 eV (17%), r²SCAN 0.39 eV (18%). At the Si and Ge of a channel, its barriers counted from H₂ in the gas were on average 0.33 eV too low (21%), and its energies to free an H atom 0.48 eV too high (18%). Some of the measured barriers count from H₂ dissolved in the oxide, which could move that first error by 0.1 eV (6%) either way. Those are all in Si, SiGe, SiC or SiO₂, and no other material's, passivant's or step's energy was checked. r²SCAN's anharmonic X–H stretches were on average 2.6% from 12 measured ones, some of them on free surfaces. That failed our check, as it did no better between like cases than predicting no change. Against 10 measured levels of dangling bonds at Si and SiC under SiO₂, HSE06 was 0.58 eV off on average (28% of the gap). That failed our check, as it did no better between like cases than predicting no change. On Si its +1/0 levels were on average 0.31 eV too low (28%), and its 0/−1 levels 0.13 eV too high (12%). On SiC those of a C adatom over a second-layer C, which may not be the measured centre, were 2.01 eV too high (62%). On the hollow site, which was tried afterwards, its +1/0 level was 0.43 eV too low (13%), and its 0/−1 level 0.92 eV too high (28%). Against 46 measured levels of main-group defects in bulk crystals, placed in the middle of such stacks' channels, HSE06 gave a value for 43, and was 0.13 eV off on average (7% of the gap). That missed our marks, but beat predicting no change between like cases. Against 24 measured levels of transition metals placed likewise, HSE06 was 0.18 eV off on average (13% of the gap). That passed our check. Against 9 measured levels in insulators, which are less surely assigned, HSE06 gave a value for 7, and was 0.54 eV off on average (8% of the insulator's calculated gap), mostly too low. That missed our marks, but beat predicting no change between like cases. Against 36 measured valence offsets at insulators, HSE06 was 0.73 eV off on average (36% of their size), mostly too low. That missed our marks, but beat predicting no change between like cases. HSE06's isotropic hyperfine couplings were a median of 22% from 9 measured ones. That missed our marks, but beat predicting no change between like cases. For Si₃N₄ on the polar faces of Al₀.₂₅Ga₀.₇₅N, the HSE06 barrier for holes from Al₀.₂₅Ga₀.₇₅N into amorphous Si₃N₄, at its (0001) face, is 0.83 eV (19% of the latter layer's calculated gap) under one laboratory's measurement. For Si₃N₄ on the polar faces of Al₀.₂₅Ga₀.₇₅N, the HSE06 barrier for electrons from Al₀.₂₅Ga₀.₇₅N into amorphous Si₃N₄, at its (0001) face, is 0.70 eV (94%) over one laboratory's measurement. At the nitride's K centre (a dangling bond on Si with three N behind it), HSE06 had the neutral's spin on that Si, as measured, at 6 of 6 sites, and the measured negative U at 2 of 6 sites (with no value at 1). The mean of its two levels was 1.22 eV too low (27% of the gap). This is no independent check. "], "members": [{"member": "Cl", "note": "At mid-gap HSE06 has the charge −1 when bare, and 0 with the passivant. The stack was built round an H atom at this site, so a larger passivant may have less room than one that was there as the insulator grew. In HSE06 the passivant isn't only a cap, as it also bonds to other atoms: in charge 0, Al144. Such a charge's energies aren't those of one bond. In HSE06's charge +4 the passivant has left the defect's own atoms, and bonds to Al144 and N272. In HSE06's charge +3 the passivant has left the defect's own atoms, and bonds to Al144 and N272. In HSE06's charge −1 the passivant has left the defect's own atoms, and bonds to Si203 and Si229. In HSE06's charge −2 the passivant has left the defect's own atoms, and bonds to Si203 and Si229. With the passivant: In HSE06's charge +4, +3, −1 and −2 every held start rebonded, so that the defect left the site at which it was made, or spread into the glass. A level to a charge that stayed includes that rearrangement, which needn't be undone when the carrier returns. With the passivant: In charge +2 the atoms ended in different forms in HSE06 and r²SCAN, so part of their difference is one of structure. With the passivant: In HSE06's charge +4 and +3 the defect's rebonding has left Si205 short of a bond, about 4 Å away and 5.6 Å into the amorphous Si₃N₄ from interface 1, the metal face, (0001), of Al₀.₂₅Ga₀.₇₅N under Si₃N₄. A carrier on such an atom counts as staying at the defect, but the place given doesn't follow it there. With the passivant: In HSE06's charge +4 and +2 one of the stack's own H atoms has left its bond (Ga137–H160), which makes another defect. Its energy and levels include that reaction. ", "HSE06": -0.14, "HISS": -0.22, "r²SCAN": -0.15}, {"member": "F", "note": "At mid-gap HSE06 has the charge −1 when bare, and −1 with the passivant. The stack was built round an H atom at this site, so a larger passivant may have less room than one that was there as the insulator grew. In HSE06's charge −1 the passivant has left the defect's own atoms, and bonds to Si203 and Si229. In HSE06's charge −2 the passivant has left the defect's own atoms, and bonds to Ga137 and Al144. With the passivant: In HSE06's charge −1 and −2 every held start rebonded, so that the defect left the site at which it was made, or spread into the glass. A level to a charge that stayed includes that rearrangement, which needn't be undone when the carrier returns. With the passivant: In r²SCAN charge 0 lies 0.71 eV lower, by its relaxation alone, once the defect has moved to a site nearby, which isn't counted here. With the passivant: In charge −1 the atoms ended in different forms in HSE06 and r²SCAN, so part of their difference is one of structure. With the passivant: In HSE06's charge −2 one of the stack's own H atoms has left its bond (Ga137–H160), which makes another defect. Its energy and levels include that reaction.", "HSE06": 1.89, "HISS": 1.93, "r²SCAN": 2.37}, {"member": "H", "note": "At mid-gap HSE06 has the charge −1 when bare, and 0 with the passivant. ", "HSE06": 3.75, "HISS": 3.8, "r²SCAN": 3.6}, {"member": "OH", "note": "At mid-gap HSE06 has the charge −1 when bare, and 0 with the passivant. The stack was built round an H atom at this site, so a larger passivant may have less room than one that was there as the insulator grew. With the passivant: In r²SCAN charge 0 lies 0.80 eV lower, by its relaxation alone, once the defect has moved to a site nearby, which isn't counted here.", "HSE06": 1.13, "HISS": 1.11, "r²SCAN": 1.06}], "agreement": {"margin": 0.05, "all methods": {"on_each_member's_sign": {"agree": 4, "disagree": 0}, "on_each_pair's_order": {"agree": 6, "disagree": 0}}, "HISS against HSE06": {"on_each_member's_sign": {"agree": 4, "disagree": 0}, "on_each_pair's_order": {"agree": 6, "disagree": 0}, "mean_difference": -0.0025, "mean_absolute_difference_as_percent_of_the_mean_size": 2.7, "mean_absolute_difference_in_changes_between_members_as_percent_of_their_mean_size": 3.6}, "r²SCAN against HSE06": {"on_each_member's_sign": {"agree": 4, "disagree": 0}, "on_each_pair's_order": {"agree": 6, "disagree": 0}, "mean_difference": 0.0625, "mean_absolute_difference_as_percent_of_the_mean_size": 10.3, "mean_absolute_difference_in_changes_between_members_as_percent_of_their_mean_size": 15.7}}}, {"quantity": "the energy that passivation takes up, in eV, with atoms exchanged with their elements and the Fermi level at mid-gap in Al₀.₂₅Ga₀.₇₅N", "methods_and_checks": ["Plane-wave PAW DFT, with waves that fade out about a cutoff of 510 eV and end at 561, the one k-point (¼, ¼, ¼) and 0.01 eV of Gaussian smearing. The meta-GGA r²SCAN and the screened hybrid HSE06 each relaxed all the atoms, at a fixed lattice. The learned potential PET-MAD proposed the forms. Each defect is in its lowest held charge, and a group such as OH is whole unless a note says otherwise. A layer's band edges are calculated apart, in the same functional on a k-mesh, and lined up by the potential at its inner atoms. They are the bulk material's, and lack a thin layer's confinement, though a monolayer's are those of the lone sheet. A crystal's have r²SCAN's shift from spin–orbit coupling, which nothing else has, and a glass's lie in the tails of its bands. Against 10 measured activation energies of H₂'s reaction with dangling bonds and of the H's loss, with zero-point terms, HSE06 was 0.35 eV off on average (16% of their size). That missed our marks, but beat predicting no change between like cases. The others' mean misses were: HISS 0.36 eV (17%), r²SCAN 0.39 eV (18%). At the Si and Ge of a channel, its barriers counted from H₂ in the gas were on average 0.33 eV too low (21%), and its energies to free an H atom 0.48 eV too high (18%). Some of the measured barriers count from H₂ dissolved in the oxide, which could move that first error by 0.1 eV (6%) either way. Those are all in Si, SiGe, SiC or SiO₂, and no other material's, passivant's or step's energy was checked. r²SCAN's anharmonic X–H stretches were on average 2.6% from 12 measured ones, some of them on free surfaces. That failed our check, as it did no better between like cases than predicting no change. Against 10 measured levels of dangling bonds at Si and SiC under SiO₂, HSE06 was 0.58 eV off on average (28% of the gap). That failed our check, as it did no better between like cases than predicting no change. On Si its +1/0 levels were on average 0.31 eV too low (28%), and its 0/−1 levels 0.13 eV too high (12%). On SiC those of a C adatom over a second-layer C, which may not be the measured centre, were 2.01 eV too high (62%). On the hollow site, which was tried afterwards, its +1/0 level was 0.43 eV too low (13%), and its 0/−1 level 0.92 eV too high (28%). Against 46 measured levels of main-group defects in bulk crystals, placed in the middle of such stacks' channels, HSE06 gave a value for 43, and was 0.13 eV off on average (7% of the gap). That missed our marks, but beat predicting no change between like cases. Against 24 measured levels of transition metals placed likewise, HSE06 was 0.18 eV off on average (13% of the gap). That passed our check. Against 9 measured levels in insulators, which are less surely assigned, HSE06 gave a value for 7, and was 0.54 eV off on average (8% of the insulator's calculated gap), mostly too low. That missed our marks, but beat predicting no change between like cases. Against 36 measured valence offsets at insulators, HSE06 was 0.73 eV off on average (36% of their size), mostly too low. That missed our marks, but beat predicting no change between like cases. HSE06's isotropic hyperfine couplings were a median of 22% from 9 measured ones. That missed our marks, but beat predicting no change between like cases. For Si₃N₄ on the polar faces of Al₀.₂₅Ga₀.₇₅N, the HSE06 barrier for holes from Al₀.₂₅Ga₀.₇₅N into amorphous Si₃N₄, at its (0001) face, is 0.83 eV (19% of the latter layer's calculated gap) under one laboratory's measurement. For Si₃N₄ on the polar faces of Al₀.₂₅Ga₀.₇₅N, the HSE06 barrier for electrons from Al₀.₂₅Ga₀.₇₅N into amorphous Si₃N₄, at its (0001) face, is 0.70 eV (94%) over one laboratory's measurement. At the nitride's K centre (a dangling bond on Si with three N behind it), HSE06 had the neutral's spin on that Si, as measured, at 6 of 6 sites, and the measured negative U at 2 of 6 sites (with no value at 1). The mean of its two levels was 1.22 eV too low (27% of the gap). This is no independent check. "], "members": [{"member": "Cl", "note": "At mid-gap HSE06 has the charge −1 when bare, and 0 with the passivant. The stack was built round an H atom at this site, so a larger passivant may have less room than one that was there as the insulator grew. In HSE06 the passivant isn't only a cap, as it also bonds to other atoms: in charge 0, Al144. Such a charge's energies aren't those of one bond. In HSE06's charge +4 the passivant has left the defect's own atoms, and bonds to Al144 and N272. In HSE06's charge +3 the passivant has left the defect's own atoms, and bonds to Al144 and N272. In HSE06's charge −1 the passivant has left the defect's own atoms, and bonds to Si203 and Si229. In HSE06's charge −2 the passivant has left the defect's own atoms, and bonds to Si203 and Si229. With the passivant: In HSE06's charge +4, +3, −1 and −2 every held start rebonded, so that the defect left the site at which it was made, or spread into the glass. A level to a charge that stayed includes that rearrangement, which needn't be undone when the carrier returns. With the passivant: In charge +2 the atoms ended in different forms in HSE06 and r²SCAN, so part of their difference is one of structure. With the passivant: In HSE06's charge +4 and +3 the defect's rebonding has left Si205 short of a bond, about 4 Å away and 5.6 Å into the amorphous Si₃N₄ from interface 1, the metal face, (0001), of Al₀.₂₅Ga₀.₇₅N under Si₃N₄. A carrier on such an atom counts as staying at the defect, but the place given doesn't follow it there. With the passivant: In HSE06's charge +4 and +2 one of the stack's own H atoms has left its bond (Ga137–H160), which makes another defect. Its energy and levels include that reaction. ", "HSE06": 1.45, "HISS": 1.43, "r²SCAN": 1.45}, {"member": "F", "note": "At mid-gap HSE06 has the charge −1 when bare, and −1 with the passivant. The stack was built round an H atom at this site, so a larger passivant may have less room than one that was there as the insulator grew. In HSE06's charge −1 the passivant has left the defect's own atoms, and bonds to Si203 and Si229. In HSE06's charge −2 the passivant has left the defect's own atoms, and bonds to Ga137 and Al144. With the passivant: In HSE06's charge −1 and −2 every held start rebonded, so that the defect left the site at which it was made, or spread into the glass. A level to a charge that stayed includes that rearrangement, which needn't be undone when the carrier returns. With the passivant: In r²SCAN charge 0 lies 0.71 eV lower, by its relaxation alone, once the defect has moved to a site nearby, which isn't counted here. With the passivant: In charge −1 the atoms ended in different forms in HSE06 and r²SCAN, so part of their difference is one of structure. With the passivant: In HSE06's charge −2 one of the stack's own H atoms has left its bond (Ga137–H160), which makes another defect. Its energy and levels include that reaction.", "HSE06": -1.12, "HISS": -1.28, "r²SCAN": -1.52}, {"member": "H", "note": "At mid-gap HSE06 has the charge −1 when bare, and 0 with the passivant. ", "HSE06": -1.48, "HISS": -1.54, "r²SCAN": -1.27}, {"member": "O in place of the N", "note": "At mid-gap HSE06 has the charge −1 when bare, and 0 with the passivant. ", "HSE06": -3.44, "HISS": -3.56, "r²SCAN": -3.29}, {"member": "OH", "note": "At mid-gap HSE06 has the charge −1 when bare, and 0 with the passivant. The stack was built round an H atom at this site, so a larger passivant may have less room than one that was there as the insulator grew. With the passivant: In r²SCAN charge 0 lies 0.80 eV lower, by its relaxation alone, once the defect has moved to a site nearby, which isn't counted here.", "HSE06": -0.74, "HISS": -0.88, "r²SCAN": -0.61}, {"member": "Se in place of the N", "note": "At mid-gap HSE06 has the charge −1 when bare, and 0 with the passivant. With the passivant: In HSE06's charge +2 one of the stack's own H atoms has left its bond (Ga137–H160), which makes another defect. Its energy and levels include that reaction. ", "HSE06": 0.58, "HISS": 0.51, "r²SCAN": 0.96}], "agreement": {"margin": 0.05, "all methods": {"on_each_member's_sign": {"agree": 6, "disagree": 0}, "on_each_pair's_order": {"agree": 14, "disagree": 1}}, "HISS against HSE06": {"on_each_member's_sign": {"agree": 6, "disagree": 0}, "on_each_pair's_order": {"agree": 15, "disagree": 0}, "mean_difference": -0.095, "mean_absolute_difference_as_percent_of_the_mean_size": 6.5, "mean_absolute_difference_in_changes_between_members_as_percent_of_their_mean_size": 3.2}, "r²SCAN against HSE06": {"on_each_member's_sign": {"agree": 6, "disagree": 0}, "on_each_pair's_order": {"agree": 14, "disagree": 1}, "mean_difference": 0.0783, "mean_absolute_difference_as_percent_of_the_mean_size": 14.4, "mean_absolute_difference_in_changes_between_members_as_percent_of_their_mean_size": 14.7}}}, {"quantity": "the level 0/−1 with the passivant, in eV over the valence edge of Al₀.₂₅Ga₀.₇₅N", "methods_and_checks": ["Plane-wave PAW DFT, with waves that fade out about a cutoff of 510 eV and end at 561, the one k-point (¼, ¼, ¼) and 0.01 eV of Gaussian smearing. The meta-GGA r²SCAN and the screened hybrid HSE06 each relaxed all the atoms, at a fixed lattice. The learned potential PET-MAD proposed the forms. Each defect is in its lowest held charge, and a group such as OH is whole unless a note says otherwise. A layer's band edges are calculated apart, in the same functional on a k-mesh, and lined up by the potential at its inner atoms. They are the bulk material's, and lack a thin layer's confinement, though a monolayer's are those of the lone sheet. A crystal's have r²SCAN's shift from spin–orbit coupling, which nothing else has, and a glass's lie in the tails of its bands. Against 10 measured activation energies of H₂'s reaction with dangling bonds and of the H's loss, with zero-point terms, HSE06 was 0.35 eV off on average (16% of their size). That missed our marks, but beat predicting no change between like cases. The others' mean misses were: HISS 0.36 eV (17%), r²SCAN 0.39 eV (18%). At the Si and Ge of a channel, its barriers counted from H₂ in the gas were on average 0.33 eV too low (21%), and its energies to free an H atom 0.48 eV too high (18%). Some of the measured barriers count from H₂ dissolved in the oxide, which could move that first error by 0.1 eV (6%) either way. Those are all in Si, SiGe, SiC or SiO₂, and no other material's, passivant's or step's energy was checked. r²SCAN's anharmonic X–H stretches were on average 2.6% from 12 measured ones, some of them on free surfaces. That failed our check, as it did no better between like cases than predicting no change. Against 10 measured levels of dangling bonds at Si and SiC under SiO₂, HSE06 was 0.58 eV off on average (28% of the gap). That failed our check, as it did no better between like cases than predicting no change. On Si its +1/0 levels were on average 0.31 eV too low (28%), and its 0/−1 levels 0.13 eV too high (12%). On SiC those of a C adatom over a second-layer C, which may not be the measured centre, were 2.01 eV too high (62%). On the hollow site, which was tried afterwards, its +1/0 level was 0.43 eV too low (13%), and its 0/−1 level 0.92 eV too high (28%). Against 46 measured levels of main-group defects in bulk crystals, placed in the middle of such stacks' channels, HSE06 gave a value for 43, and was 0.13 eV off on average (7% of the gap). That missed our marks, but beat predicting no change between like cases. Against 24 measured levels of transition metals placed likewise, HSE06 was 0.18 eV off on average (13% of the gap). That passed our check. Against 9 measured levels in insulators, which are less surely assigned, HSE06 gave a value for 7, and was 0.54 eV off on average (8% of the insulator's calculated gap), mostly too low. That missed our marks, but beat predicting no change between like cases. Against 36 measured valence offsets at insulators, HSE06 was 0.73 eV off on average (36% of their size), mostly too low. That missed our marks, but beat predicting no change between like cases. HSE06's isotropic hyperfine couplings were a median of 22% from 9 measured ones. That missed our marks, but beat predicting no change between like cases. For Si₃N₄ on the polar faces of Al₀.₂₅Ga₀.₇₅N, the HSE06 barrier for holes from Al₀.₂₅Ga₀.₇₅N into amorphous Si₃N₄, at its (0001) face, is 0.83 eV (19% of the latter layer's calculated gap) under one laboratory's measurement. For Si₃N₄ on the polar faces of Al₀.₂₅Ga₀.₇₅N, the HSE06 barrier for electrons from Al₀.₂₅Ga₀.₇₅N into amorphous Si₃N₄, at its (0001) face, is 0.70 eV (94%) over one laboratory's measurement. At the nitride's K centre (a dangling bond on Si with three N behind it), HSE06 had the neutral's spin on that Si, as measured, at 6 of 6 sites, and the measured negative U at 2 of 6 sites (with no value at 1). The mean of its two levels was 1.22 eV too low (27% of the gap). This is no independent check. "], "members": [{"member": "Cl", "note": "In HSE06 these two charges are never the lowest together. The stack was built round an H atom at this site, so a larger passivant may have less room than one that was there as the insulator grew. In HSE06 the passivant isn't only a cap, as it also bonds to other atoms: in charge 0, Al144. Such a charge's energies aren't those of one bond. In HSE06's charge +4 the passivant has left the defect's own atoms, and bonds to Al144 and N272. In HSE06's charge +3 the passivant has left the defect's own atoms, and bonds to Al144 and N272. In HSE06's charge −1 the passivant has left the defect's own atoms, and bonds to Si203 and Si229. In HSE06's charge −2 the passivant has left the defect's own atoms, and bonds to Si203 and Si229. With the passivant: In HSE06's charge +4, +3, −1 and −2 every held start rebonded, so that the defect left the site at which it was made, or spread into the glass. A level to a charge that stayed includes that rearrangement, which needn't be undone when the carrier returns. With the passivant: In charge +2 the atoms ended in different forms in HSE06 and r²SCAN, so part of their difference is one of structure. With the passivant: In HSE06's charge +4 and +3 the defect's rebonding has left Si205 short of a bond, about 4 Å away and 5.6 Å into the amorphous Si₃N₄ from interface 1, the metal face, (0001), of Al₀.₂₅Ga₀.₇₅N under Si₃N₄. A carrier on such an atom counts as staying at the defect, but the place given doesn't follow it there. With the passivant: In HSE06's charge +4 and +2 one of the stack's own H atoms has left its bond (Ga137–H160), which makes another defect. Its energy and levels include that reaction. ", "HSE06": 3.35, "HISS": 3.85, "TASK": 2.71, "r²SCAN": 2.68}, {"member": "F", "note": "The stack was built round an H atom at this site, so a larger passivant may have less room than one that was there as the insulator grew. In HSE06's charge −1 the passivant has left the defect's own atoms, and bonds to Si203 and Si229. In HSE06's charge −2 the passivant has left the defect's own atoms, and bonds to Ga137 and Al144. With the passivant: In HSE06's charge −1 and −2 every held start rebonded, so that the defect left the site at which it was made, or spread into the glass. A level to a charge that stayed includes that rearrangement, which needn't be undone when the carrier returns. With the passivant: In r²SCAN charge 0 lies 0.71 eV lower, by its relaxation alone, once the defect has moved to a site nearby, which isn't counted here. With the passivant: In charge −1 the atoms ended in different forms in HSE06 and r²SCAN, so part of their difference is one of structure. With the passivant: In HSE06's charge −2 one of the stack's own H atoms has left its bond (Ga137–H160), which makes another defect. Its energy and levels include that reaction.", "HSE06": 1.07, "HISS": 1.46, "TASK": 0.33, "r²SCAN": 0.26}], "agreement": {"margin": 0.05, "HISS against HSE06": {"on_each_member's_sign": {"agree": 2, "disagree": 0}, "on_each_pair's_order": {"agree": 1, "disagree": 0}, "mean_difference": 0.445, "mean_absolute_difference_as_percent_of_the_mean_size": 20.1, "mean_absolute_difference_in_changes_between_members_as_percent_of_their_mean_size": 4.8}, "TASK against HSE06": {"on_each_member's_sign": {"agree": 2, "disagree": 0}, "on_each_pair's_order": {"agree": 1, "disagree": 0}, "mean_difference": -0.69, "mean_absolute_difference_as_percent_of_the_mean_size": 31.2, "mean_absolute_difference_in_changes_between_members_as_percent_of_their_mean_size": 4.4}, "r²SCAN against HSE06": {"on_each_member's_sign": {"agree": 2, "disagree": 0}, "on_each_pair's_order": {"agree": 1, "disagree": 0}, "mean_difference": -0.74, "mean_absolute_difference_as_percent_of_the_mean_size": 33.5, "mean_absolute_difference_in_changes_between_members_as_percent_of_their_mean_size": 6.1}}}, {"quantity": "the level −1/−2 with the passivant, in eV over the valence edge of Al₀.₂₅Ga₀.₇₅N", "methods_and_checks": ["Plane-wave PAW DFT, with waves that fade out about a cutoff of 510 eV and end at 561, the one k-point (¼, ¼, ¼) and 0.01 eV of Gaussian smearing. The meta-GGA r²SCAN and the screened hybrid HSE06 each relaxed all the atoms, at a fixed lattice. The learned potential PET-MAD proposed the forms. Each defect is in its lowest held charge, and a group such as OH is whole unless a note says otherwise. A layer's band edges are calculated apart, in the same functional on a k-mesh, and lined up by the potential at its inner atoms. They are the bulk material's, and lack a thin layer's confinement, though a monolayer's are those of the lone sheet. A crystal's have r²SCAN's shift from spin–orbit coupling, which nothing else has, and a glass's lie in the tails of its bands. Against 10 measured activation energies of H₂'s reaction with dangling bonds and of the H's loss, with zero-point terms, HSE06 was 0.35 eV off on average (16% of their size). That missed our marks, but beat predicting no change between like cases. The others' mean misses were: HISS 0.36 eV (17%), r²SCAN 0.39 eV (18%). At the Si and Ge of a channel, its barriers counted from H₂ in the gas were on average 0.33 eV too low (21%), and its energies to free an H atom 0.48 eV too high (18%). Some of the measured barriers count from H₂ dissolved in the oxide, which could move that first error by 0.1 eV (6%) either way. Those are all in Si, SiGe, SiC or SiO₂, and no other material's, passivant's or step's energy was checked. r²SCAN's anharmonic X–H stretches were on average 2.6% from 12 measured ones, some of them on free surfaces. That failed our check, as it did no better between like cases than predicting no change. Against 10 measured levels of dangling bonds at Si and SiC under SiO₂, HSE06 was 0.58 eV off on average (28% of the gap). That failed our check, as it did no better between like cases than predicting no change. On Si its +1/0 levels were on average 0.31 eV too low (28%), and its 0/−1 levels 0.13 eV too high (12%). On SiC those of a C adatom over a second-layer C, which may not be the measured centre, were 2.01 eV too high (62%). On the hollow site, which was tried afterwards, its +1/0 level was 0.43 eV too low (13%), and its 0/−1 level 0.92 eV too high (28%). Against 46 measured levels of main-group defects in bulk crystals, placed in the middle of such stacks' channels, HSE06 gave a value for 43, and was 0.13 eV off on average (7% of the gap). That missed our marks, but beat predicting no change between like cases. Against 24 measured levels of transition metals placed likewise, HSE06 was 0.18 eV off on average (13% of the gap). That passed our check. Against 9 measured levels in insulators, which are less surely assigned, HSE06 gave a value for 7, and was 0.54 eV off on average (8% of the insulator's calculated gap), mostly too low. That missed our marks, but beat predicting no change between like cases. Against 36 measured valence offsets at insulators, HSE06 was 0.73 eV off on average (36% of their size), mostly too low. That missed our marks, but beat predicting no change between like cases. HSE06's isotropic hyperfine couplings were a median of 22% from 9 measured ones. That missed our marks, but beat predicting no change between like cases. For Si₃N₄ on the polar faces of Al₀.₂₅Ga₀.₇₅N, the HSE06 barrier for holes from Al₀.₂₅Ga₀.₇₅N into amorphous Si₃N₄, at its (0001) face, is 0.83 eV (19% of the latter layer's calculated gap) under one laboratory's measurement. For Si₃N₄ on the polar faces of Al₀.₂₅Ga₀.₇₅N, the HSE06 barrier for electrons from Al₀.₂₅Ga₀.₇₅N into amorphous Si₃N₄, at its (0001) face, is 0.70 eV (94%) over one laboratory's measurement. At the nitride's K centre (a dangling bond on Si with three N behind it), HSE06 had the neutral's spin on that Si, as measured, at 6 of 6 sites, and the measured negative U at 2 of 6 sites (with no value at 1). The mean of its two levels was 1.22 eV too low (27% of the gap). This is no independent check. "], "members": [{"member": "Cl", "note": "In HSE06 these two charges are never the lowest together. The stack was built round an H atom at this site, so a larger passivant may have less room than one that was there as the insulator grew. In HSE06 the passivant isn't only a cap, as it also bonds to other atoms: in charge 0, Al144. Such a charge's energies aren't those of one bond. In HSE06's charge +4 the passivant has left the defect's own atoms, and bonds to Al144 and N272. In HSE06's charge +3 the passivant has left the defect's own atoms, and bonds to Al144 and N272. In HSE06's charge −1 the passivant has left the defect's own atoms, and bonds to Si203 and Si229. In HSE06's charge −2 the passivant has left the defect's own atoms, and bonds to Si203 and Si229. With the passivant: In HSE06's charge +4, +3, −1 and −2 every held start rebonded, so that the defect left the site at which it was made, or spread into the glass. A level to a charge that stayed includes that rearrangement, which needn't be undone when the carrier returns. With the passivant: In charge +2 the atoms ended in different forms in HSE06 and r²SCAN, so part of their difference is one of structure. With the passivant: In HSE06's charge +4 and +3 the defect's rebonding has left Si205 short of a bond, about 4 Å away and 5.6 Å into the amorphous Si₃N₄ from interface 1, the metal face, (0001), of Al₀.₂₅Ga₀.₇₅N under Si₃N₄. A carrier on such an atom counts as staying at the defect, but the place given doesn't follow it there. With the passivant: In HSE06's charge +4 and +2 one of the stack's own H atoms has left its bond (Ga137–H160), which makes another defect. Its energy and levels include that reaction. ", "HSE06": 2.88, "HISS": 3.36, "TASK": 2.47, "r²SCAN": 2.44}, {"member": "F", "note": "The stack was built round an H atom at this site, so a larger passivant may have less room than one that was there as the insulator grew. In HSE06's charge −1 the passivant has left the defect's own atoms, and bonds to Si203 and Si229. In HSE06's charge −2 the passivant has left the defect's own atoms, and bonds to Ga137 and Al144. With the passivant: In HSE06's charge −1 and −2 every held start rebonded, so that the defect left the site at which it was made, or spread into the glass. A level to a charge that stayed includes that rearrangement, which needn't be undone when the carrier returns. With the passivant: In r²SCAN charge 0 lies 0.71 eV lower, by its relaxation alone, once the defect has moved to a site nearby, which isn't counted here. With the passivant: In charge −1 the atoms ended in different forms in HSE06 and r²SCAN, so part of their difference is one of structure. With the passivant: In HSE06's charge −2 one of the stack's own H atoms has left its bond (Ga137–H160), which makes another defect. Its energy and levels include that reaction.", "HSE06": 1.89, "HISS": 2.4, "TASK": 1.27, "r²SCAN": 1.42}], "agreement": {"margin": 0.05, "HISS against HSE06": {"on_each_member's_sign": {"agree": 2, "disagree": 0}, "on_each_pair's_order": {"agree": 1, "disagree": 0}, "mean_difference": 0.495, "mean_absolute_difference_as_percent_of_the_mean_size": 20.8, "mean_absolute_difference_in_changes_between_members_as_percent_of_their_mean_size": 3.0}, "TASK against HSE06": {"on_each_member's_sign": {"agree": 2, "disagree": 0}, "on_each_pair's_order": {"agree": 1, "disagree": 0}, "mean_difference": -0.515, "mean_absolute_difference_as_percent_of_the_mean_size": 21.6, "mean_absolute_difference_in_changes_between_members_as_percent_of_their_mean_size": 21.2}, "r²SCAN against HSE06": {"on_each_member's_sign": {"agree": 2, "disagree": 0}, "on_each_pair's_order": {"agree": 1, "disagree": 0}, "mean_difference": -0.455, "mean_absolute_difference_as_percent_of_the_mean_size": 19.1, "mean_absolute_difference_in_changes_between_members_as_percent_of_their_mean_size": 3.0}}}]}